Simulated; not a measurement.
{"material": "amorphous Y₀.₉Si₀.₁O₁.₅₅ on GaSb", "family": "amorphous insulators on silicon, germanium and other cubic channels", "design": {"channel": "GaSb", "host": "Y", "guest": "Si", "share": 0.1, "nitrogen": 0}, "what": "one periodic stack of amorphous Y₀.₉Si₀.₁O₁.₅₅ and GaSb(001), with two interfaces", "formula": "Ga48Y54O105Sb40Si6", "method": "A stack is periodic, with two abrupt interfaces on GaSb(001), and has no native oxide, interlayer, hydrogen or fixed charge. Both of the channel's faces end in Ga. The insulator has just enough extra anions to take the electrons of the faces' cut bonds. The insulator was melted and quenched between the faces by the learned potential PET-MAD, with every mass set to 25 u, under restraints that keep the channel whole, its back bonds free of anions, the anions apart and the film unpolarised. Then r²SCAN relaxed it for up to about eight steps at one k-point, with the channel's inner planes held, and lined up the two sides by the potentials at their atoms. The insulator's edges are medians over 6 cells of the glass alone, which PET-MAD quenched and r²SCAN relaxed. They are from PBE0 with 1/ε∞ of exact exchange, in one snapshot of PET-MAD's zero-point and 300 K vibrations. The channel's edges are HSE06's at r²SCAN's lattice, with the valence edge raised as spin–orbit coupling raises r²SCAN's. The code is our DFT code, but for the channel's lattice and spin–orbit shift and the glass's ε∞, which are VASP's.", "check_against_measurements": {"summary": "This method failed its check, against internal photoemission from one group on 12 channels and photoemission from seven groups on silicon. Between channels, a change in the insulator's conduction edge over the channel's valence edge was 0.68 eV off (root mean square), where 0.5 was allowed and predicting no change gives 0.70. A change of insulator was 0.69 eV off for electrons, against 0.64, and 0.87 for holes, against 0.92. Without silica, both were about twice as far off as predicting no change. Against internal photoemission, the conduction edges of insulators other than silica lay 0.5 eV too low on silicon, on average, and 0.5 eV too high on germanium. Barriers for holes were 0.7 eV too high on average, and Al₂O₃'s and HfO₂'s on silicon 0.9 to 2.3 eV too high. Nine of the alloy channels weren't compared, SiGe among them. The channel's gap, which the barrier for electrons subtracts, is unchecked, as are the density, the permittivity and the bonds.", "properties": {}}, "caveats": ["The potential feels no long-range field, and it sets where the ions near the interface end up, and so the interface's dipole. Melting eight pairs again in r²SCAN moved their mean barriers by up to 0.7 eV, and the standard errors leave that out.", "A stack has a gap if r²SCAN gives it over 0.3 eV at its one k-point. The others are averaged in, and the mean is unsound if they are the majority.", "By our own rule, a cell is partly crystallised if its cations' strongest Bragg peak is over half a perfect crystal's. Glassy ones have 0.15 to 0.4 of it, and some lie between.", "The hybrid's gaps of these glasses can miss those of real films by about 2 eV either way. Silica's is 9.9 eV against a measured 8.9 (Afanas'ev and Stesmans, 2000)."], "this_stack": {"electron_barrier_ev": 2.162, "hole_barrier_ev": 3.349, "r2scan_gap_at_one_k_point_ev": 0.959}, "mean_of_all_stacks": {"electron_barrier_ev": 2.394, "hole_barrier_ev": 3.114, "percent_with_a_gap": 100.0}, "partly_crystallised": false, "strongest_bragg_peak_of_the_cations": 0.227, "mean_atom_of_the_channel_faces": {"bonds_to_insulator_anions": 2.0, "bonds_to_insulator_cations": 0.0, "bonds_along_the_face": 0.0, "share_with_under_four_bonds": 0.062}, "largest_force_left_ev_angstrom": 0.203, "quench_ps": 13.8, "structure_from_learned_potential": {"lattice_angstrom": [[12.272, 0.0, 0.0], [0.0, 12.272, 0.0], [0.0, 0.0, 34.374]], "sites_fractional": [["Ga", 0.9495, 0.9722, 0.4605], ["Ga", 0.283, 0.296, 0.4528], ["Ga", 0.0117, 0.5094, 0.4377], ["Ga", 0.2725, 0.7748, 0.4426], ["Ga", 0.4997, 0.9268, 0.4625], ["Ga", 0.8253, 0.3052, 0.4422], ["Ga", 0.4942, 0.5119, 0.4475], ["Ga", 0.7856, 0.7881, 0.4284], ["Sb", 0.1431, 0.382, 0.3993], ["Sb", 0.3839, 0.1282, 0.4119], ["Sb", 0.1168, 0.8887, 0.4088], ["Sb", 0.3813, 0.6339, 0.3985], ["Sb", 0.6352, 0.3809, 0.4074], ["Sb", 0.8869, 0.1265, 0.4045], ["Sb", 0.6185, 0.8874, 0.3995], ["Sb", 0.881, 0.6262, 0.396], ["Ga", 0.011, 0.2528, 0.3578], ["Ga", 0.253, 0.0134, 0.3628], ["Ga", 0.0116, 0.7613, 0.3575], ["Ga", 0.2588, 0.507, 0.3549], ["Ga", 0.4965, 0.2475, 0.3612], ["Ga", 0.7564, 0.0115, 0.3571], ["Ga", 0.5047, 0.7536, 0.3548], ["Ga", 0.7474, 0.4985, 0.3563], ["Sb", 0.125, 0.125, 0.3124], ["Sb", 0.375, 0.375, 0.3124], ["Sb", 0.125, 0.625, 0.3124], ["Sb", 0.375, 0.875, 0.3124], ["Sb", 0.625, 0.125, 0.3124], ["Sb", 0.875, 0.375, 0.3124], ["Sb", 0.625, 0.625, 0.3124], ["Sb", 0.875, 0.875, 0.3124], ["Ga", 0.0, 0.0, 0.2678], ["Ga", 0.25, 0.25, 0.2678], ["Ga", 0.0, 0.5, 0.2678], ["Ga", 0.25, 0.75, 0.2678], ["Ga", 0.5, 0.0, 0.2678], ["Ga", 0.75, 0.25, 0.2678], ["Ga", 0.5, 0.5, 0.2678], ["Ga", 0.75, 0.75, 0.2678], ["Sb", 0.125, 0.375, 0.2231], ["Sb", 0.375, 0.125, 0.2231], ["Sb", 0.125, 0.875, 0.2231], ["Sb", 0.375, 0.625, 0.2231], ["Sb", 0.625, 0.375, 0.2231], ["Sb", 0.875, 0.125, 0.2231], ["Sb", 0.625, 0.875, 0.2231], ["Sb", 0.875, 0.625, 0.2231], ["Ga", 0.0, 0.25, 0.1785], ["Ga", 0.25, 0.0, 0.1785], ["Ga", 0.0, 0.75, 0.1785], ["Ga", 0.25, 0.5, 0.1785], ["Ga", 0.5, 0.25, 0.1785], ["Ga", 0.75, 0.0, 0.1785], ["Ga", 0.5, 0.75, 0.1785], ["Ga", 0.75, 0.5, 0.1785], ["Sb", 0.125, 0.125, 0.1339], ["Sb", 0.375, 0.375, 0.1339], ["Sb", 0.125, 0.625, 0.1339], ["Sb", 0.375, 0.875, 0.1339], ["Sb", 0.625, 0.125, 0.1339], ["Sb", 0.875, 0.375, 0.1339], ["Sb", 0.625, 0.625, 0.1339], ["Sb", 0.875, 0.875, 0.1339], ["Ga", 0.0016, 0.0024, 0.0886], ["Ga", 0.2447, 0.2501, 0.0889], ["Ga", 0.0005, 0.5024, 0.087], ["Ga", 0.2447, 0.753, 0.089], ["Ga", 0.5057, 0.999, 0.0878], ["Ga", 0.7475, 0.2489, 0.0877], ["Ga", 0.5057, 0.4959, 0.089], ["Ga", 0.7523, 0.7479, 0.0868], ["Sb", 0.1146, 0.3651, 0.0421], ["Sb", 0.3773, 0.1297, 0.0455], ["Sb", 0.1282, 0.8849, 0.0414], ["Sb", 0.3737, 0.6227, 0.049], ["Sb", 0.6231, 0.3706, 0.0406], ["Sb", 0.8758, 0.1236, 0.0435], ["Sb", 0.6316, 0.8751, 0.0406], ["Sb", 0.8826, 0.6314, 0.0386], ["Ga", 0.9683, 0.2616, 0.9927], ["Ga", 0.2922, 0.9815, 0.9998], ["Ga", 0.9807, 0.7978, 0.9934], ["Ga", 0.2671, 0.4786, 0.0078], ["Ga", 0.4625, 0.2733, 0.9966], ["Ga", 0.7763, 0.985, 0.995], ["Ga", 0.4795, 0.7581, 0.0044], ["Ga", 0.7783, 0.4708, 0.9993], ["O", 0.5588, 0.3165, 0.5345], ["Y", 0.3329, 0.4463, 0.9229], ["Y", 0.5982, 0.6432, 0.7426], ["O", 0.8676, 0.0801, 0.7938], ["O", 0.6976, 0.2945, 0.889], ["O", 0.8655, 0.3623, 0.9753], ["Si", 0.5138, 0.6979, 0.6155], ["O", 0.1043, 0.8739, 0.68], ["O", 0.8115, 0.2551, 0.5882], ["O", 0.569, 0.2956, 0.6394], ["O", 0.8192, 0.8256, 0.84], ["O", 0.9288, 0.5967, 0.799], ["O", 0.4851, 0.7637, 0.8648], ["Y", 0.599, 0.4556, 0.6682], ["Y", 0.3718, 0.8711, 0.8278], ["Y", 0.1461, 0.9161, 0.7419], ["Si", 0.6483, 0.8644, 0.6606], ["Y", 0.6008, 0.1707, 0.6925], ["O", 0.0134, 0.3874, 0.6567], ["Y", 0.6625, 0.7111, 0.5277], ["Y", 0.3846, 0.4134, 0.7181], ["O", 0.2796, 0.8607, 0.8853], ["O", 0.4823, 0.5091, 0.8935], ["Y", 0.361, 0.0894, 0.7298], ["O", 0.4075, 0.9145, 0.5646], ["O", 0.9379, 0.3891, 0.4602], ["Si", 0.2751, 0.9227, 0.5726], ["Y", 0.7832, 0.6447, 0.6369], ["O", 0.3322, 0.3404, 0.5753], ["Y", 0.9007, 0.6964, 0.7458], ["O", 0.603, 0.6154, 0.6345], ["O", 0.858, 0.8519, 0.4674], ["O", 0.2656, 0.687, 0.485], ["O", 0.0072, 0.829, 0.7688], ["Si", 0.1904, 0.0906, 0.8356], ["O", 0.125, 0.0028, 0.8084], ["Y", 0.3886, 0.2554, 0.6283], ["O", 0.3961, 0.894, 0.6932], ["O", 0.7612, 0.8329, 0.6391], ["O", 0.9111, 0.7096, 0.6801], ["O", 0.7221, 0.5206, 0.8718], ["Y", 0.6477, 0.9161, 0.7519], ["O", 0.355, 0.4071, 0.6563], ["Y", 0.0558, 0.4007, 0.5133], ["O", 0.8308, 0.3504, 0.7923], ["Y", 0.6141, 0.1465, 0.9141], ["Y", 0.5835, 0.9744, 0.5466], ["Y", 0.9255, 0.3823, 0.6], ["O", 0.1988, 0.1947, 0.6297], ["O", 0.9461, 0.0112, 0.5132], ["O", 0.2172, 0.5333, 0.9611], ["O", 0.012, 0.6869, 0.8732], ["Y", 0.3872, 0.6049, 0.8455], ["Y", 0.0312, 0.5715, 0.6665], ["O", 0.7864, 0.2418, 0.4885], ["Y", 0.4971, 0.1338, 0.8099], ["Y", 0.5687, 0.3866, 0.8542], ["Y", 0.1186, 0.6373, 0.8259], ["O", 0.5514, 0.0708, 0.7432], ["Y", 0.6487, 0.8998, 0.8643], ["O", 0.3345, 0.5815, 0.5513], ["O", 0.7872, 0.6505, 0.5702], ["O", 0.376, 0.3925, 0.9834], ["O", 0.2096, 0.2939, 0.5008], ["Y", 0.7911, 0.2073, 0.832], ["O", 0.0473, 0.7655, 0.9455], ["O", 0.2281, 0.8105, 0.5541], ["O", 0.5341, 0.049, 0.4906], ["O", 0.0113, 0.1909, 0.9475], ["Y", 0.8247, 0.4095, 0.9103], ["Si", 0.9117, 0.6053, 0.5646], ["O", 0.2151, 0.0375, 0.5633], ["Y", 0.4234, 0.8525, 0.9233], ["O", 0.5488, 0.8242, 0.6296], ["Y", 0.8922, 0.7943, 0.9029], ["Y", 0.7702, 0.6371, 0.8259], ["O", 0.1908, 0.0815, 0.7111], ["O", 0.3756, 0.2154, 0.7731], ["O", 0.4039, 0.4437, 0.8169], ["O", 0.4793, 0.7836, 0.7579], ["O", 0.1849, 0.6172, 0.6476], ["Y", 0.8597, 0.3903, 0.6958], ["O", 0.3975, 0.3967, 0.4659], ["O", 0.9155, 0.2274, 0.8764], ["O", 0.5104, 0.1044, 0.5941], ["O", 0.3271, 0.9327, 0.764], ["O", 0.9632, 0.5247, 0.7239], ["Y", 0.4477, 0.9837, 0.6353], ["O", 0.6351, 0.7971, 0.7005], ["O", 0.739, 0.7347, 0.7691], ["O", 0.5183, 0.9887, 0.902], ["Y", 0.082, 0.2754, 0.8938], ["O", 0.3238, 0.0629, 0.837], ["O", 0.2358, 0.568, 0.8796], ["Y", 0.8801, 0.1263, 0.7312], ["O", 0.1603, 0.2185, 0.8271], ["O", 0.9814, 0.2837, 0.731], ["Y", 0.1451, 0.9265, 0.9142], ["Y", 0.2639, 0.3419, 0.7994], ["Y", 0.621, 0.6194, 0.9178], ["O", 0.5415, 0.3305, 0.7178], ["O", 0.7424, 0.0781, 0.9543], ["O", 0.2703, 0.9197, 0.6217], ["O", 0.4744, 0.203, 0.9498], ["O", 0.7847, 0.4562, 0.6418], ["O", 0.6188, 0.9932, 0.6632], ["Y", 0.3941, 0.7491, 0.5244], ["O", 0.364, 0.8712, 0.4682], ["Y", 0.8857, 0.0868, 0.9153], ["O", 0.7397, 0.0604, 0.8722], ["Y", 0.6358, 0.2368, 0.5847], ["Si", 0.376, 0.834, 0.7354], ["O", 0.2649, 0.7648, 0.7264], ["O", 0.6914, 0.1162, 0.5404], ["Y", 0.8682, 0.1655, 0.5369], ["O", 0.0766, 0.555, 0.4827], ["Y", 0.9064, 0.8761, 0.5551], ["O", 0.4859, 0.5504, 0.7082], ["Y", 0.3481, 0.1437, 0.9045], ["O", 0.2712, 0.015, 0.9478], ["O", 0.5577, 0.9536, 0.8128], ["O", 0.5074, 0.713, 0.9543], ["Y", 0.1205, 0.2557, 0.694], ["Y", 0.2771, 0.512, 0.6065], ["O", 0.5303, 0.5726, 0.4957], ["O", 0.7161, 0.7603, 0.9019], ["Y", 0.6127, 0.2057, 0.4905], ["O", 0.2598, 0.2972, 0.9045], ["O", 0.8779, 0.8928, 0.9685], ["O", 0.9109, 0.4861, 0.5448], ["O", 0.1336, 0.4693, 0.8074], ["O", 0.6245, 0.262, 0.808], ["O", 0.9822, 0.0783, 0.6804], ["O", 0.7318, 0.8664, 0.5495], ["Y", 0.1956, 0.2158, 0.5614], ["O", 0.7161, 0.5045, 0.7155], ["O", 0.1333, 0.4883, 0.5645], ["Y", 0.6716, 0.38, 0.7631], ["O", 0.7562, 0.2466, 0.712], ["O", 0.4845, 0.217, 0.8684], ["O", 0.7349, 0.5238, 0.9518], ["O", 0.3895, 0.6759, 0.6273], ["O", 0.3826, 0.8658, 0.9875], ["O", 0.9739, 0.9422, 0.609], ["O", 0.2202, 0.3525, 0.734], ["O", 0.278, 0.7193, 0.8154], ["O", 0.9815, 0.7058, 0.5463], ["O", 0.533, 0.7003, 0.5687], ["Y", 0.1193, 0.0265, 0.6413], ["Y", 0.4224, 0.4357, 0.5273], ["Y", 0.0953, 0.5908, 0.9202], ["O", 0.6311, 0.5341, 0.7952], ["Y", 0.9113, 0.9013, 0.6697], ["Y", 0.9851, 0.4265, 0.7773], ["O", 0.4236, 0.1303, 0.6728], ["O", 0.1597, 0.0858, 0.8826], ["O", 0.9457, 0.5836, 0.6103], ["O", 0.8017, 0.963, 0.7194], ["Y", 0.1557, 0.6447, 0.5304], ["O", 0.0205, 0.2631, 0.5554], ["Y", 0.945, 0.9384, 0.8185], ["O", 0.5531, 0.8293, 0.5023], ["O", 0.9739, 0.9482, 0.8867], ["O", 0.0073, 0.4396, 0.9055], ["Y", 0.258, 0.7713, 0.6618]]}, "structure_after_r2scan": {"lattice_angstrom": [[12.272, 0.0, 0.0], [0.0, 12.272, 0.0], [0.0, 0.0, 34.374]], "sites_fractional": [["Ga", 0.9462, 0.975, 0.4606], ["Ga", 0.2701, 0.2912, 0.4536], ["Ga", 0.9985, 0.4995, 0.438], ["Ga", 0.262, 0.7678, 0.4423], ["Ga", 0.4892, 0.9139, 0.4642], ["Ga", 0.8083, 0.298, 0.4431], ["Ga", 0.4843, 0.5021, 0.4498], ["Ga", 0.784, 0.7845, 0.432], ["Sb", 0.1364, 0.3797, 0.3998], ["Sb", 0.3798, 0.1297, 0.4127], ["Sb", 0.1126, 0.8885, 0.4091], ["Sb", 0.377, 0.6296, 0.3999], ["Sb", 0.629, 0.3817, 0.4069], ["Sb", 0.8813, 0.1251, 0.4049], ["Sb", 0.6155, 0.8808, 0.4021], ["Sb", 0.8763, 0.6255, 0.3966], ["Ga", 0.0076, 0.2495, 0.3579], ["Ga", 0.2518, 0.0115, 0.363], ["Ga", 0.0094, 0.7606, 0.3577], ["Ga", 0.2557, 0.5039, 0.3553], ["Ga", 0.4942, 0.2473, 0.3614], ["Ga", 0.7523, 0.0074, 0.3579], ["Ga", 0.502, 0.7489, 0.3556], ["Ga", 0.7445, 0.4975, 0.3562], ["Sb", 0.125, 0.125, 0.3124], ["Sb", 0.375, 0.375, 0.3124], ["Sb", 0.125, 0.625, 0.3124], ["Sb", 0.375, 0.875, 0.3124], ["Sb", 0.625, 0.125, 0.3124], ["Sb", 0.875, 0.375, 0.3124], ["Sb", 0.625, 0.625, 0.3124], ["Sb", 0.875, 0.875, 0.3124], ["Ga", 0.0, 0.0, 0.2678], ["Ga", 0.25, 0.25, 0.2678], ["Ga", 0.0, 0.5, 0.2678], ["Ga", 0.25, 0.75, 0.2678], ["Ga", 0.5, 0.0, 0.2678], ["Ga", 0.75, 0.25, 0.2678], ["Ga", 0.5, 0.5, 0.2678], ["Ga", 0.75, 0.75, 0.2678], ["Sb", 0.125, 0.375, 0.2231], ["Sb", 0.375, 0.125, 0.2231], ["Sb", 0.125, 0.875, 0.2231], ["Sb", 0.375, 0.625, 0.2231], ["Sb", 0.625, 0.375, 0.2231], ["Sb", 0.875, 0.125, 0.2231], ["Sb", 0.625, 0.875, 0.2231], ["Sb", 0.875, 0.625, 0.2231], ["Ga", 0.0, 0.25, 0.1785], ["Ga", 0.25, 0.0, 0.1785], ["Ga", 0.0, 0.75, 0.1785], ["Ga", 0.25, 0.5, 0.1785], ["Ga", 0.5, 0.25, 0.1785], ["Ga", 0.75, 0.0, 0.1785], ["Ga", 0.5, 0.75, 0.1785], ["Ga", 0.75, 0.5, 0.1785], ["Sb", 0.125, 0.125, 0.1339], ["Sb", 0.375, 0.375, 0.1339], ["Sb", 0.125, 0.625, 0.1339], ["Sb", 0.375, 0.875, 0.1339], ["Sb", 0.625, 0.125, 0.1339], ["Sb", 0.875, 0.375, 0.1339], ["Sb", 0.625, 0.625, 0.1339], ["Sb", 0.875, 0.875, 0.1339], ["Ga", 0.0029, 0.0016, 0.0884], ["Ga", 0.2447, 0.248, 0.0893], ["Ga", 0.0019, 0.4996, 0.0873], ["Ga", 0.2463, 0.7507, 0.0888], ["Ga", 0.5072, 0.9963, 0.0886], ["Ga", 0.7481, 0.2469, 0.0877], ["Ga", 0.5062, 0.495, 0.0893], ["Ga", 0.7514, 0.7469, 0.0871], ["Sb", 0.1125, 0.3595, 0.0422], ["Sb", 0.3762, 0.1236, 0.0471], ["Sb", 0.1267, 0.8802, 0.0411], ["Sb", 0.3742, 0.619, 0.0483], ["Sb", 0.6181, 0.3647, 0.0411], ["Sb", 0.8748, 0.1203, 0.0434], ["Sb", 0.6263, 0.8692, 0.0405], ["Sb", 0.8774, 0.6232, 0.0397], ["Ga", 0.9651, 0.2588, 0.9923], ["Ga", 0.296, 0.9737, 0.0011], ["Ga", 0.972, 0.7863, 0.9971], ["Ga", 0.2661, 0.4725, 0.0088], ["Ga", 0.4566, 0.2667, 0.9974], ["Ga", 0.7712, 0.9793, 0.9971], ["Ga", 0.477, 0.7516, 0.0014], ["Ga", 0.7697, 0.4658, 1.0], ["O", 0.5271, 0.2948, 0.5371], ["Y", 0.3194, 0.4404, 0.9222], ["Y", 0.5803, 0.6218, 0.7506], ["O", 0.8637, 0.0731, 0.794], ["O", 0.6891, 0.2762, 0.8927], ["O", 0.8592, 0.3589, 0.9771], ["Si", 0.4887, 0.6845, 0.6165], ["O", 0.0817, 0.8596, 0.6784], ["O", 0.7876, 0.2429, 0.5899], ["O", 0.5368, 0.2834, 0.6403], ["O", 0.8224, 0.8212, 0.8436], ["O", 0.9308, 0.5814, 0.8002], ["O", 0.4287, 0.7478, 0.8593], ["Y", 0.5621, 0.4456, 0.6708], ["Y", 0.2926, 0.8433, 0.8321], ["Y", 0.1224, 0.8996, 0.7392], ["Si", 0.6252, 0.8393, 0.6657], ["Y", 0.5668, 0.16, 0.6921], ["O", 0.983, 0.3721, 0.6582], ["Y", 0.6386, 0.6876, 0.5282], ["Y", 0.3538, 0.4274, 0.7268], ["O", 0.2437, 0.8433, 0.8938], ["O", 0.4637, 0.4918, 0.8866], ["Y", 0.3329, 0.0795, 0.7327], ["O", 0.3877, 0.9091, 0.5664], ["O", 0.9227, 0.3807, 0.4608], ["Si", 0.256, 0.9134, 0.5742], ["Y", 0.7567, 0.6305, 0.6378], ["O", 0.3071, 0.3311, 0.5806], ["Y", 0.8807, 0.6813, 0.7482], ["O", 0.5753, 0.5966, 0.6334], ["O", 0.866, 0.848, 0.4685], ["O", 0.2481, 0.6814, 0.4851], ["O", 0.9762, 0.832, 0.7657], ["Si", 0.178, 0.0658, 0.8431], ["O", 0.1246, 0.9602, 0.8206], ["Y", 0.3516, 0.2602, 0.6371], ["O", 0.3685, 0.883, 0.6956], ["O", 0.7349, 0.821, 0.6406], ["O", 0.8863, 0.6955, 0.6818], ["O", 0.713, 0.4978, 0.8715], ["Y", 0.6136, 0.9146, 0.7476], ["O", 0.3364, 0.417, 0.6596], ["Y", 0.0376, 0.394, 0.5149], ["O", 0.7965, 0.3387, 0.7928], ["Y", 0.6023, 0.127, 0.9159], ["Y", 0.575, 0.9567, 0.5488], ["Y", 0.8994, 0.3708, 0.6014], ["O", 0.1691, 0.1853, 0.6319], ["O", 0.9351, 0.013, 0.5134], ["O", 0.211, 0.5286, 0.9631], ["O", 0.9656, 0.6542, 0.8778], ["Y", 0.3639, 0.582, 0.8374], ["Y", 0.004, 0.5554, 0.6681], ["O", 0.7635, 0.2366, 0.489], ["Y", 0.4784, 0.1088, 0.8148], ["Y", 0.5735, 0.3694, 0.8565], ["Y", 0.0877, 0.5838, 0.8342], ["O", 0.5178, 0.0665, 0.7443], ["Y", 0.6509, 0.8926, 0.8611], ["O", 0.3153, 0.5714, 0.5512], ["O", 0.7621, 0.6321, 0.5714], ["O", 0.3711, 0.3851, 0.9827], ["O", 0.2032, 0.2931, 0.5038], ["Y", 0.7758, 0.1902, 0.8318], ["O", 0.0334, 0.7537, 0.9479], ["O", 0.2076, 0.8036, 0.5545], ["O", 0.5186, 0.0339, 0.4937], ["O", 0.0007, 0.1923, 0.9461], ["Y", 0.819, 0.3928, 0.912], ["Si", 0.8887, 0.5929, 0.5658], ["O", 0.1924, 0.0287, 0.5675], ["Y", 0.4111, 0.8343, 0.9189], ["O", 0.5234, 0.8047, 0.6354], ["Y", 0.8803, 0.7889, 0.9083], ["Y", 0.7908, 0.6358, 0.8378], ["O", 0.1614, 0.0647, 0.7157], ["O", 0.3489, 0.1864, 0.7817], ["O", 0.325, 0.4563, 0.7923], ["O", 0.4593, 0.7708, 0.7579], ["O", 0.1582, 0.6048, 0.6501], ["Y", 0.8265, 0.3763, 0.6977], ["O", 0.3873, 0.3876, 0.4664], ["O", 0.9013, 0.2281, 0.8749], ["O", 0.53, 0.0652, 0.6013], ["O", 0.3016, 0.9162, 0.7666], ["O", 0.9331, 0.5086, 0.7252], ["Y", 0.4269, 0.9671, 0.6382], ["O", 0.6289, 0.7628, 0.7039], ["O", 0.7296, 0.6895, 0.7799], ["O", 0.5221, 0.9636, 0.9008], ["Y", 0.0711, 0.2775, 0.8866], ["O", 0.3107, 0.0409, 0.8458], ["O", 0.2153, 0.5457, 0.8815], ["Y", 0.8536, 0.1096, 0.7311], ["O", 0.1366, 0.1822, 0.827], ["O", 0.9506, 0.268, 0.7321], ["Y", 0.1268, 0.9273, 0.9252], ["Y", 0.2249, 0.3089, 0.7945], ["Y", 0.6084, 0.5971, 0.9159], ["O", 0.4984, 0.3182, 0.7187], ["O", 0.7382, 0.068, 0.9553], ["O", 0.2496, 0.9055, 0.6231], ["O", 0.4668, 0.189, 0.9522], ["O", 0.7575, 0.4467, 0.6445], ["O", 0.5869, 0.9629, 0.6762], ["Y", 0.3743, 0.7419, 0.525], ["O", 0.3512, 0.8642, 0.4688], ["Y", 0.8784, 0.0878, 0.9156], ["O", 0.7365, 0.0485, 0.8733], ["Y", 0.6125, 0.2188, 0.5871], ["Si", 0.3524, 0.8201, 0.7374], ["O", 0.2427, 0.748, 0.7276], ["O", 0.675, 0.1052, 0.5404], ["Y", 0.847, 0.1592, 0.5368], ["O", 0.059, 0.546, 0.4837], ["Y", 0.8919, 0.8664, 0.5508], ["O", 0.4667, 0.549, 0.7109], ["Y", 0.3326, 0.1411, 0.9083], ["O", 0.2636, 0.0182, 0.9515], ["O", 0.5828, 0.9528, 0.809], ["O", 0.5011, 0.7015, 0.951], ["Y", 0.0856, 0.2301, 0.6932], ["Y", 0.2553, 0.5084, 0.6078], ["O", 0.5169, 0.5579, 0.4989], ["O", 0.7062, 0.7294, 0.8943], ["Y", 0.5905, 0.1925, 0.4919], ["O", 0.247, 0.2935, 0.9027], ["O", 0.8669, 0.878, 0.9726], ["O", 0.8906, 0.4736, 0.5459], ["O", 0.0829, 0.4057, 0.8204], ["O", 0.6058, 0.2364, 0.811], ["O", 0.9606, 0.0673, 0.6798], ["O", 0.7208, 0.8481, 0.547], ["Y", 0.1746, 0.2089, 0.5638], ["O", 0.683, 0.481, 0.7198], ["O", 0.1133, 0.4837, 0.5652], ["Y", 0.6317, 0.3535, 0.7638], ["O", 0.723, 0.229, 0.7133], ["O", 0.4744, 0.1995, 0.872], ["O", 0.7227, 0.5117, 0.9518], ["O", 0.363, 0.6642, 0.627], ["O", 0.3807, 0.8584, 0.9843], ["O", 0.951, 0.9274, 0.6083], ["O", 0.2001, 0.3191, 0.7308], ["O", 0.2256, 0.6871, 0.8173], ["O", 0.9588, 0.6928, 0.5473], ["O", 0.5107, 0.6975, 0.5703], ["Y", 0.0934, 0.0094, 0.6377], ["Y", 0.3939, 0.4186, 0.5287], ["Y", 0.0805, 0.5811, 0.9263], ["O", 0.5667, 0.4899, 0.7989], ["Y", 0.8874, 0.8854, 0.6698], ["Y", 0.9504, 0.4035, 0.7786], ["O", 0.3932, 0.1158, 0.6731], ["O", 0.1447, 0.0792, 0.8892], ["O", 0.9206, 0.5706, 0.6117], ["O", 0.7787, 0.9491, 0.7195], ["Y", 0.1361, 0.6375, 0.5301], ["O", 0.0008, 0.2563, 0.5568], ["Y", 0.9388, 0.9314, 0.8199], ["O", 0.5367, 0.8125, 0.5033], ["O", 0.963, 0.941, 0.8926], ["O", 0.9977, 0.4324, 0.9081], ["Y", 0.2348, 0.7572, 0.6629]]}, "definitions": "The barrier for holes is the channel's valence edge less the insulator's, and that for electrons is the insulator's conduction edge less the channel's. By our own rule, the glass's valence edge passes over one filled level for every 20 anions, which in oxides usually puts it 0.2 to 0.7 eV under the highest, and with nitrogen can put it further. Its conduction edge passes over up to as many empty levels that are spread over fewer than ten atoms.", "run_times": ["r²SCAN and HSE06 on the channel's crystal in our DFT code (8 atoms): 64 s on 16 vCPUs (AMD EPYC).", "melt, quench and vibrations of the glass with PET-MAD, 6 runs (102 atoms): 940 to 2,115 s each on 4 vCPUs (AMD EPYC, Intel Xeon).", "r²SCAN relaxation of the glass in our DFT code, 6 runs (102 atoms): 167 to 469 s each on 16 vCPUs (AMD EPYC, Intel Xeon).", "levels of the glass in our DFT code, once with HSE06 and twice with dielectric-dependent PBE0, 6 runs (102 atoms): 212 to 444 s each on 16 vCPUs (AMD EPYC, Intel Xeon).", "melt and quench of the insulator on the channel with PET-MAD, 10 runs (253 atoms): 1,223 to 1,869 s each on 16 vCPUs (AMD EPYC).", "r²SCAN relaxation of the stack in our DFT code, 10 runs (253 atoms): 307 to 991 s each on 16 vCPUs (AMD EPYC, Intel Xeon)."]}